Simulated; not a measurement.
{"formula": "Pd14PtAg", "space_group": "Amm2", "property": "magnetocrystalline anisotropy and orbital moments", "method": {"name": "r²SCAN with spin–orbit coupling, in the projected form, by second variation, summed by tetrahedra, without the spins' canting", "program": "dft", "known_error": "On 20 ferromagnetic metals in our tests, given their measured structures and orders, it had the measured easy direction for 16 and the anisotropy constant within a factor of two for 10, but another order can reverse its sign. r²SCAN has no unique form for spins that can tilt. On 60 random magnets with small cells, in the DFT code but with smearing, older PAW data and coarser k-meshes, the spin–orbit part in its multicollinear form, which we trust less, differed from the projected form's by a median of 21%, and had the other sign for 6."}, "notes": ["The anisotropy field is 2K/M, the magnetic hardness is √(K/μ₀M²), and the bound on the energy product is for a coercivity as large as that field.", "With so heavy an element, second variation can be a third off a self-consistent result.", "The anisotropy is for 0 K, and includes the dipolar energy. We haven't tested the orbital moments against measurements.", "An element's sites are numbered as they come in the structure.", "The remaining notes are on the crystal's structure and ground state.", "The magnetic orders were compared without spin–orbit coupling, which is strong on Pt, and can change which is lowest."], "caution": "The crystal's structure or ground state is in some doubt; see the notes after the results.", "structure": {"cell": {"a": 9.114, "b": 5.546, "c": 9.582}, "sites": [["Pd", "2a", 0, 0, 0], ["Pd", "2a", 0, 0, 0.5005], ["Pd", "4c", 0.2473, 0, 0.1666], ["Pd", "4c", 0.2511, 0, 0.6673], ["Pd", "4d", 0, 0.2502, 0.2501], ["Pd", "4e", 0.5, 0.2492, 0.0838], ["Pd", "8f", 0.2493, 0.2488, 0.9171], ["Pt", "2b", 0.5, 0, 0.8332], ["Ag", "2b", 0.5, 0, 0.3337]], "relaxed_in": "r²SCAN", "starting_structure": "a calculated one from the Alexandria database"}, "values": {"anisotropy_constant_MJ_per_m3": 0.98, "anisotropy_energy_meV_per_magnetic_atom": 0.099, "easy_axis": "c", "hard_axis": "b", "direction_is_clear_of_the_k_point_error": true, "anisotropy_field_T": 9.0, "magnetic_hardness_parameter": 4.05, "bound_on_the_energy_product_kJ_per_m3": 15, "spin_magnetisation_T": 0.27, "orbital_moments_μB": {"spins along c": {"Pd1": 0.065, "Pd2": 0.052, "Pd3": 0.048, "Pd4": 0.038, "Pd5": 0.059, "Pd6": 0.046, "Pd7": 0.035, "Pt": 0.207}, "spins along a": {"Pd1": 0.051, "Pd2": 0.06, "Pd3": 0.052, "Pd4": 0.048, "Pd5": 0.054, "Pd6": 0.017, "Pd7": 0.048, "Pt": 0.179}}}, "ground_state": {"method": "r²SCAN", "program": "dft", "energy_above_hull_meV_per_atom": 25, "magnetic_order": "ferromagnetic"}, "notes_on_the_results": {"notes": ["Spin–orbit coupling is added to the collinear state by second variation. In r²SCAN the spin moments within atomic spheres are Pd1 0.42, Pd2 0.43, Pd3 0.40, Pd4 0.39, Pd5 0.44, Pd6 0.34, Pd7 0.39, Pt 0.44 μB. The magnetic atoms are taken to be those of Pd1, Pd2, Pd3, Pd4, Pd5, Pd6, Pd7 and Pt.", "The easiest direction is c. Spins along a cost 0.099 meV per magnetic atom more, and along b, the hardest, 0.418. The barrier between the first two is K = 0.98 MJ/m³, to within about 0.12 from the k-points and how they are summed.", "In meV per magnetic atom, the energy along a less that along c is made of +0.074 from spin–orbit coupling in second variation with smearing, +0.025 from removing the smearing and +0.000 from the dipolar fields between the atoms (without a sample's shape). Half the change in each element's spin–orbit energy is Pd +0.066, Pt +0.017, Ag −0.002. That splits what two elements cause together equally between them, and would add up to the first part if second order were exact.", "Orbital moments are means over a site's atoms, projected on orthogonalised (Löwdin) atomic orbitals, in second variation, and positive where parallel to the atom's spin.", "The dipolar part is summed over the spin density of the run without spin–orbit coupling. It leaves out each atom's field on itself, taking an atom to be all the points that lie nearest to it.", "In its projected form, r²SCAN sees the spin density only along the direction that is being tested, so a tilt of the spins away from that direction has no exchange field. Symmetry lets the spins cant when they lie along some of these directions. The projected form leaves out the energy of that canting, which can exceed the whole anisotropy, and reverse its sign.", "The finest k-mesh has 4,860 points. The directions' energies are summed on it by tetrahedra, which have no smearing but converge more slowly with the k-mesh. The density, the spin and orbital moments and the elements' shares have a Gaussian smearing of 0.1 eV. The PAW data and the cutoff, of 627 eV, are the defaults of the DFT code.", "The remaining notes are on the crystal's structure and ground state.", "DFT often gives a metal weak moments that the real one lacks, so this one's may not be real."]}, "run_times": {"this_property": ["r²SCAN single point (16 atoms, 180 k-points, spin-polarised): 64 s on 8 vCPUs (Intel Xeon).", "NumPy and SciPy, dipolar sum over the spin density: 9 s on 8 vCPUs (Intel Xeon).", "r²SCAN single point with force-theorem magnetic anisotropy, continued from the converged state, 2 runs (16 atoms, 180 k-points, spin-polarised): 16 min (1,440-point k-mesh for the non-self-consistent bands) and 33 min (4,860-point k-mesh for the non-self-consistent bands) on 8 vCPUs (Intel Xeon).", "Together these used 6.7 vCPU-hours."]}}